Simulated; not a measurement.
{"formula": "CeSBr3", "space_group": "C2/m", "property": "magnetic ground state among collinear orders", "method": {"name": "r²SCAN+U (U = 1 eV on Ce)", "program": "dft", "known_error": "On oxides and halides of Ce and uranium we have tested it on only two measured magnets, which are too few to give its error."}, "notes": ["The moments are spins alone, and a site's is that within a sphere whose radius is about 0.4 of its atom's shortest bond.", "The polarisation is averaged over about 0.1 eV.", "The electrons with a U may settle in several states, and this is the lowest that a search found in this cell. The moment on Ce is the spin alone, without the orbital moment, which opposes the spin and is usually larger."], "caution": "Some of these results are doubtful; see the notes after them.", "values": {"magnetic_order": "ferromagnetic", "kind_of_order_is_decided_in_this_method": false, "net_moment_μB_per_formula_unit": 1.0, "magnetisation_T": 0.075, "site_moments_μB": {"Ce": 0.64, "S": 0.19}, "spin_polarisation_at_fermi_level_percent": 100, "whole_band_gap_of_the_insulating_spin_eV": 1.13, "list_of_orders": [{"order": "parallel spins on Ce", "energy_meV_per_magnetic_atom": 0}, {"order": "spins opposed in all of the Ce–Ce pairs at 4.61 Å, half at 4.79 Å and none at 5.61 Å", "energy_meV_per_magnetic_atom": 2.1}, {"order": "spins opposed in none of the Ce–Ce pairs at 4.61 Å, all at 4.79 Å and none at 5.61 Å", "energy_meV_per_magnetic_atom": 2.4}, {"order": "spins opposed in all of the Ce–Ce pairs at 4.61 Å, all at 4.79 Å and none at 5.61 Å", "energy_meV_per_magnetic_atom": 3.9}, {"order": "spins opposed in all of the Ce–Ce pairs at 4.61 Å, all at 4.79 Å and all at 5.61 Å", "energy_meV_per_magnetic_atom": 8.4}]}, "structure": {"cell": {"a": 11.255, "b": 9.029, "c": 7.348, "beta": 123.83}, "sites": [["Ce", "4i", 0.2314, 0, 0.0944], ["S", "4i", 0.452, 0, 0.5795], ["Br", "4i", 0.0528, 0, 0.2824], ["Br", "8j", 0.2105, 0.3099, 0.1835]], "relaxed_in": "r²SCAN+U (U = 1 eV on Ce)", "starting_structure": "a calculated one from the Alexandria database"}, "ground_state": {"method": "r²SCAN+U", "program": "dft", "energy_above_hull_meV_per_atom": 165}, "notes_on_the_results": {"notes": ["By their coarse meshes of k-points, the list's energies can be several meV off.", "The magnetic order is undecided, since the lowest states are too close to rank with confidence. One of them has opposed spins and no net moment, and the values are for another. The pairs that S bridges at over 140° are Ce–S–Ce at 5.65 Å (141°).", "This is the lowest state found from 14 collinear starts. The list's distances and energies, per Ce, are from rougher runs with fewer k-points, on the structure relaxed from parallel spins. With the two compared states relaxed and with the full k-points, the best other state lies 1.5 meV per Ce higher. The list leaves out further states, from +4.4 up.", "It is a half-metal, with its gap in the minority spin.", "The crystal comes out as a metal with its U, which suits insulators: a U favours moments, and an order of charges or orbitals that would open a gap can be missed."]}}